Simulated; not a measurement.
{"formula": "AgAlSiS4", "space_group": "I-4", "property": "band gap under pressure", "method": {"name": "r²SCAN, from cells of slightly less and more volume with the shape and atoms relaxed, at 0 K", "program": "dft", "known_error": "In our tests of r²SCAN on nine mostly stiff crystals without moments, the gap's dE/d ln V was on average 1.0 eV from the measured one and its dE/dP 7 meV per GPa, though a soft crystal's error per GPa can be many times that."}, "notes": ["The remaining notes are on the crystal's structure and ground state.", "r²SCAN puts Cu's and Ag's filled d levels too high, so such a compound's gap is typically 0.6 to 1.1 eV too narrow, and can close."], "caution": "Some of these results are doubtful; see the notes after them.", "values": {"gap_slope_with_pressure_meV_per_GPa": null, "gap_slope_with_log_volume_eV": null, "least_direct_gap_slope_with_log_volume_eV": 1.35, "hydrostatic_bulk_modulus_GPa": 43.8}, "structure": {"cell": {"a": 5.735, "c": 9.417}, "sites": [["Ag", "2a", 0, 0, 0], ["Al", "2b", 0, 0, 0.5], ["Si", "2c", 0, 0.5, 0.25], ["S", "8g", 0.2056, 0.2528, 0.364]], "relaxed_in": "r²SCAN", "starting_structure": "a calculated one from the Alexandria database"}, "ground_state": {"method": "r²SCAN", "program": "dft", "energy_above_hull_meV_per_atom": 7, "band_gap_eV": 3.35, "magnetic_order": "none"}, "notes_on_the_results": {"notes": ["With 2% less and more volume (steps of 0.02 in ln V), and the shape and atoms relaxed, the pressure changes by +0.90 and −0.85 GPa, which is a bulk modulus of 43.8 GPa. Each 1% of volume changes a by 0.42% and c by 0.16%.", "The r²SCAN gap changes by −1 meV when squeezed and by −60 meV when stretched. Those make no single slope. The squeezed side alone gives a dE/d ln V of 0.07 eV and the stretched side −2.99, and neither counts as a result.", "The least direct gap changes by −27 meV when squeezed and by +27 meV when stretched, so its dE/d ln V is 1.35 eV and its dE/dP is −30.8 meV per GPa."]}, "run_times": {"this_property": ["r²SCAN relaxation in a fixed cell, 5 runs (7 atoms, 245 k-points): from 3 s (1 step) to 12 s (3 steps) on 16 vCPUs, summing to 33 s.", "r²SCAN single point with band energies, 3 runs (7 atoms, 4×4×4 k-mesh, bands at 48 k-points): 7 s each on 4 vCPUs (AMD EPYC), summing to 21 s.", "Together these used 10 vCPU-minutes."]}}